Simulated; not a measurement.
{"reaction": "ZnH(nPr) → Zn + C3H8", "what": "Reductive elimination of H–nPr from hydrido(propyl)zinc, in the gas", "ligands": {"nPr": "propyl"}, "about": "Each species is calculated as one uncharged molecule in vacuum, in its lowest form found, whatever its form in a real solid, liquid or vapour. Molecules are chosen to fill series, and some have never been made.", "series": ["Reductive elimination of H–nPr from MH(nPr), in the gas", "Reductive elimination of H–X from ZnHX, in the gas"], "method": {"program": "The DFT code, in Gaussian basis sets, with all electrons and scalar relativity (X2C).", "structures": "Shapes, conformers and spins were searched with the learned potential OrbMol-v2. The lowest few of each spin were then relaxed in PBE0-D3(BJ), which also gave the harmonic vibrations. That used x2c-TZVPPall on C and H, and the energies' basis on other atoms.", "energies": "Single points on those structures, each with a search for lower electronic states, in x2c-TZVPPall (quadruple zeta from K on) with added diffuse functions, and with no counterpoise correction. Open shells are unrestricted, and so is a singlet where that lowers it. Each species has the spin that is lowest in ωB97M-V, which is the main method. ωB97M(2) is a double hybrid.", "CCSD(T)": "On restricted Hartree–Fock orbitals, in x2c-TZVPPall, plus MP2's change on going to x2c-QZVPPall with added diffuse functions. Hf to Hg instead have cc-pwCVTZ-PP and cc-pwCVQZ-PP, with core potentials. The valence is correlated, with any shells just under it, and the rest is frozen. It isn't extrapolated to a complete basis.", "thermal_terms": "An ideal gas at 1 bar, of rigid rotors with PBE0-D3(BJ)'s unscaled harmonic vibrations. The entropy of modes under about 100 cm⁻¹ is damped by Grimme's formula. Only one conformer counts, so entropies and free energies of floppy molecules are rough. All the methods share these terms, and the spin–orbit shift.", "charges_and_bond_orders": "Intrinsic charges and spin populations come from the DFT code's own form of intrinsic atomic orbitals, and bond orders are Wiberg–Mayer indices in similar orbitals.", "spin_orbit_coupling": "Only degenerate radicals' first-order lowering is counted, from their PBE0 orbitals, or for a free atom from the DFT code's built-in PBE atom."}, "check_against_measurements": "This reaction counts as unchecked, as the check had too few cases like it. On 16 measured enthalpies of reductive elimination (of H2, CH4, SiH4 or a halogen, mostly from groups 13 and 14), ωB97M-V is off by a mean of 11 kJ/mol (3.7%), and passes the marks that were set beforehand.", "check_of_the_search": "Of 139 random reactions that were searched again, with 2.5 times the effort and other random starts, 0 of 263 species and 2 of 32 saddles came out over 4 kJ/mol lower. The largest fall in a barrier was 41 kJ/mol (13%). The reaction enthalpies moved by a mean of 0.1 kJ/mol (0.04%). That leaves out 1 whose repeat hadn't ended.", "products_less_reactants": {"enthalpy_at_298_K_kJ_per_mol": {"ωB97M-V": -44.7, "PBE0-D3(BJ)": -43.3, "r²SCAN-D4": -28.1, "ωB97M(2)": -41.2, "CCSD(T)": -32.0}, "agreement": "The 5 values agree on its sign. They span 17 kJ/mol, or 37% of ωB97M-V's.", "its_parts_kJ_per_mol": {"ωB97M-V electronic energy": -57.7, "spin–orbit shift": 0.0, "PBE0-D3(BJ) zero-point energy": 11.2, "heating to 298 K": 1.9}, "PBE0-D3(BJ)_entropy_at_298_K_J_per_mol_K": 97, "ωB97M-V_Gibbs_energy_at_1_bar_kJ_per_mol": {"298 K": -74, "500 K": -94, "700 K": -113}, "D3(BJ)_dispersion's_part_of_PBE0's_value_kJ_per_mol": 6.2}, "barrier": {"path": "One step, in the reactant's spin, in which a hydrogen moves from the centre to the ligand, which leaves. No other mechanism was searched, and one may be faster.", "no_result": "The learned potential OrbMol-v2 found a saddle point, but neither PBE0-D3(BJ) nor ωB97M-V gave one from it that joins these reactants and products. That doesn't show that there is none."}, "species": [{"species": "ZnH(nPr)", "name": "hydrido(propyl)zinc", "formula": "C3H8Zn", "spin": "singlet", "starts_relaxed": {"by the learned potential": 32, "by DFT, until clearly higher": 2}, "in_PBE0-D3(BJ)": {"bonds_to_the_centre": [{"ligand": "H", "count": 1, "distances_Å": {"Zn–H": 1.53}, "bond_order": 0.54, "relaxed_force_constant_N_per_m": 216, "ligand's_intrinsic_charge_e": -0.52}, {"ligand": "nPr", "count": 1, "distances_Å": {"Zn–C": 1.942}, "bond_order": 0.51, "relaxed_force_constant_N_per_m": 217, "ligand's_intrinsic_charge_e": -0.56}], "angles_degrees": {"C–Zn–H": [179]}, "centre's_charge_e": {"intrinsic": 1.08, "Bader": 0.76}, "dipole_moment_D": 0.75, "highest_filled_level_eV": -7.07, "orbital_gap_eV": 6.59, "zero_point_energy_kJ_per_mol": 260.4, "entropy_at_298_K_J_per_mol_K": 332, "strongest_harmonic_infrared_bands_[cm⁻¹,km/mol]": [[472, 46], [685, 50], [1923, 263], [3025, 58], [3094, 60]], "atoms_Å": "Zn 0.000 0.000 0.000; H 0.110 0.055 -1.525; C 2.311 0.346 2.361; C 1.102 -0.521 2.671; C -0.160 -0.074 1.934; H 3.189 0.042 2.934; H 2.109 1.395 2.591; H 2.578 0.291 1.300; H 0.927 -0.508 3.753; H 1.332 -1.562 2.422; H -1.001 -0.729 2.185; H -0.450 0.926 2.279"}}, {"species": "Zn", "name": "zinc atom", "formula": "Zn", "spin": "singlet", "spins_tried": ["singlet", "triplet"], "in_PBE0-D3(BJ)": {"dipole_moment_D": 0.0, "highest_filled_level_eV": -6.69, "orbital_gap_eV": 6.14, "zero_point_energy_kJ_per_mol": 0.0, "entropy_at_298_K_J_per_mol_K": 161, "atoms_Å": "Zn 0.000 0.000 0.000"}}, {"species": "C3H8", "name": "propane", "formula": "C3H8", "smiles": "CCC", "spin": "singlet"}], "run_times": ["search over shapes, conformers and spins, with the learned potential OrbMol-v2, 2 runs (11 to 12 atoms): 17 to 49 s each on 4 vCPUs (AMD EPYC).", "PBE0-D3(BJ) relaxations and vibrations, in the DFT code, 3 runs (1 to 12 atoms): 7 to 122 s each on 4 vCPUs (AMD EPYC).", "single points in four functionals, with PBE0's charges and bond orders, in the DFT code, 3 runs (1 to 12 atoms): 11 to 110 s each on 4 vCPUs (AMD EPYC).", "CCSD(T) in a triple-zeta basis, and MP2 in a quadruple-zeta one, in the DFT code (12 atoms): 52 s on 16 vCPUs (AMD EPYC).", "CCSD(T) in a triple-zeta basis, and MP2 in a quadruple-zeta one, in the DFT code (1 atoms): 3 s on 4 vCPUs (AMD EPYC).", "CCSD(T) in a triple-zeta basis, and MP2 in a quadruple-zeta one, in the DFT code (11 atoms): 12 s on 8 vCPUs (AMD EPYC).", "search for the saddle point, with the learned potential OrbMol-v2 (12 atoms): 233 s on 4 vCPUs (Intel Xeon).", "PBE0-D3(BJ) saddle search and vibrations, in the DFT code (12 atoms): 325 s on 4 vCPUs (AMD EPYC).", "ωB97M-V saddle search, relaxations and vibrations, in the DFT code (12 atoms): 476 s on 8 vCPUs (AMD EPYC)."]}